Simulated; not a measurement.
{"formula": "C10H16Cl6", "space_group": "C2/c", "property": "refractive index and optical absorption", "method": {"name": "r²SCAN+rVV10 by independent particles, moved to HSE06's gap, without excitons, local fields, phonons or spin–orbit coupling", "program": "dft", "known_error": "In our tests on three crystals of molecules or rare-gas atoms the refractive index was 6 to 9% too high, partly because their relaxed cells are denser than the measured ones."}, "notes": ["Local fields, which are strong in a molecule or a molecular ion, would lower the index most along its bonds, and can halve the birefringence.", "The onsets rest on HSE06's gap, which is too narrow in such crystals, and leave out excitons, which lower a real edge and so take back much of that error, or reverse it. In our two tests, that gap lay 0.3 and 0.4 eV above the measured edge of absorption.", "Coordinates of k are in the reciprocal axes of the conventional cell.", "The remaining notes are on the crystal's structure and ground state.", "In a crystal of molecules, the gap in r²SCAN+rVV10 was typically 35 to 45% narrower than by G₀W₀ in our tests."], "structure": {"cell": {"a": 10.676, "b": 4.984, "c": 26.63, "beta": 91.07}, "sites": [["C", "8f", -0.0025, 0.1923, 0.085], ["C", "8f", 0.0248, 0.0821, 0.3227], ["C", "8f", 0.0426, 0.0584, 0.2276], ["C", "8f", 0.064, 0.1413, 0.1348], ["C", "8f", 0.083, 0.2297, 0.0411], ["H", "8f", 0.0307, 0.267, 0.0063], ["H", "8f", 0.0654, 0.0259, 0.4243], ["H", "8f", 0.0795, 0.0993, 0.8305], ["H", "8f", 0.0912, 0.2484, 0.3191], ["H", "8f", 0.1062, 0.2283, 0.2328], ["H", "8f", 0.1233, 0.3139, 0.1443], ["H", "8f", 0.1262, -0.0304, 0.129], ["H", "8f", 0.142, 0.0527, 0.0371], ["Cl", "8f", 0.1063, 0.4819, 0.4108], ["Cl", "8f", 0.1455, 0.2325, 0.7289], ["Cl", "8f", 0.1875, 0.4906, 0.5495]], "relaxed_in": "r²SCAN+rVV10", "starting_structure": "a measured one from the Crystallography Open Database"}, "values": {"refractive_index_at_long_wavelengths": 1.66, "electronic_permittivity": 2.76, "refractive_index_at_589_nm": 1.68, "refractive_index_at_589_nm_by_polarisation": {"along c": 1.61, "along a": 1.7, "along b": 1.72}, "birefringence_at_long_wavelengths": 0.1, "birefringence_at_589_nm": 0.106, "abbe_number": 59, "onset_of_direct_absorption_at_1_per_μm_eV": 7.27, "onset_above_band_gap_eV": 0.4, "onset_of_direct_absorption_at_10_per_μm_eV": 7.46, "direct_absorption_at_589_nm_per_μm": 0, "efficiency_of_an_ideal_solar_cell_0.5_μm_thick_by_direct_absorption_percent": 0.0}, "ground_state": {"method": "r²SCAN+rVV10", "program": "dft", "energy_above_hull_meV_per_atom": 72, "magnetic_order": "none"}, "notes_on_the_results": {"notes": ["Every transition is moved up by 1.15 eV, which makes the least direct gap 7.08 eV, as in HSE06. The band gap in HSE06 is 6.88 eV, and without phonons nothing is absorbed between the two.", "The transition across r²SCAN+rVV10's least direct gap, at the zone-boundary point k = (0.5, 0.5, −0.5), is weak: its Kane energy 2|p|²/m is 0.07 eV, as a mean over polarisations. That is summed over the 2 transitions within about 0.03 eV of the lowest. The first transition at that point whose mean Kane energy is 1 eV or more lies 0.61 eV higher.", "The polarisations' onsets lie close together: their spread, from where one reaches 1 per μm to where all do, is 0.07 eV.", "Up to 14 eV, the mean ε₂, smoothed by 0.1 eV, has peaks of 1.3 at 8.2 eV, 4.0 at 10.2 eV and 3.9 at 12.7 eV."]}, "run_times": {"this_property": ["HSE06 single point with band energies (64 atoms, 12 k-points, bands at 4 k-points): 38 s on 32 vCPUs (Intel Xeon).", "r²SCAN+rVV10 single point with independent-particle optics (64 atoms, 36 k-points, 273 bands, k·p interpolation between the k-points): 62 s on 16 vCPUs (Intel Xeon).", "r²SCAN+rVV10 single point with independent-particle optics (64 atoms, 36 k-points, 1 k-point for the optics, 117 empty bands): 19 s on 16 vCPUs (AMD EPYC).", "Together these used 42 vCPU-minutes."]}}